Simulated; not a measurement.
{"formula": "Zn2VN3", "space_group": "Cmc2_1", "property": "relaxed structure and formation energy", "method": {"name": "r²SCAN", "program": "dft", "known_error": "On compounds other than oxides and halides in our tests, it missed measured formation enthalpies by 0.06 eV per atom and volumes by 1.6% on average. Its competing phases and elements may have used any of our builds. Put on one zero, their energies agreed within 0.13 meV per atom in nine of ten, but about one magnetic run in fifty ended in another state."}, "notes": ["A learned potential took the relaxation's first steps, and DFT finished it. No distortion of lower symmetry was looked for, except any that an order of spins or orbitals brings, so the crystal may be unstable against one.", "The hull is built from a list of measured and predicted phases of these elements, in the same method. Most of those were relaxed by a learned potential and then loosely by DFT, which in a few left the potential's cell as it was.", "In our tests the cohesive energies of 22 transition metals missed by 0.4 eV per atom on average, and a compound carries its elements' errors in proportion.", "A label such as N1 counts that element's sites, in the structure's order.", "The formation energy is relative to hcp Zn, bcc V and N₂ molecules.", "Our list of phases has no other structure of this formula, so none was compared.", "The relaxed crystal is itself among the listed phases, one from the Materials Project.", "The gap in r²SCAN is typically 20 to 30% too narrow, by our tests."], "values": {"formation_energy_eV_per_atom": -0.595, "energy_above_hull_meV_per_atom": 0, "cohesive_energy_eV_per_atom": 4.26, "band_gap_eV": 1.47, "gap_is_direct": false, "least_direct_gap_eV": 1.63, "density_g_per_cm3": 5.4, "volume_Å3_per_atom": 11.46, "magnetic_order": "none", "dimensions_of_bonding": 3, "is_polar": true, "nearest_neighbours_Å": {"V–N": 1.77, "Zn–N": 2.01}, "neighbours": {"Zn": "4 N (2 at 2.01, 1 at 2.03 and 1 at 2.06 Å) [ZnN₄ tetrahedron]", "V": "4 N (2 at 1.77 and 2 at 1.87 Å), 10 Zn at 3.15 to 3.25 Å and 2 V at 3.18 Å [VN₄ tetrahedron]", "N1": "2 V at 1.87 Å (117° apart) and 2 Zn at 2.06 Å", "N2": "1 V at 1.77 Å and 3 Zn (2 at 2.01 and 1 at 2.03 Å)"}, "shortest_distances_of_other_pairs_Å": {"Zn–Zn": 3.16}, "lowest_mixture_of_other_formulas": [{"formula": "Zn3N2", "space_group": "Ia-3", "share_of_atoms": 0.556, "formation_energy_eV_per_atom": -0.029, "structure_is_from": "the Materials Project"}, {"formula": "VN", "space_group": "P-6m2", "share_of_atoms": 0.333, "formation_energy_eV_per_atom": -1.355, "structure_is_from": "the Materials Project"}, {"formula": "N2", "space_group": "Pa-3", "share_of_atoms": 0.111, "formation_energy_eV_per_atom": -0.016, "structure_is_from": "the Materials Project"}], "energy_above_that_mixture_meV_per_atom": -125}, "measured": ["Measured on VZn2N3 (alloy, P63mc): band gap 2.15 eV (film, optical transmittance edge)."], "structure": {"cell": {"a": 9.475, "b": 5.555, "c": 5.225}, "sites": [["Zn", "8b", 0.1665, 0.1642, 0], ["V", "4a", 0, 0.337, 0.4885], ["N", "4a", 0, 0.3548, 0.8453], ["N", "8b", 0.1524, 0.1803, 0.3869]], "relaxed_in": "r²SCAN", "before_relaxation": {"source": "a calculated one from the Materials Project", "space_group": "Cmc2_1", "cell": {"a": 9.498, "b": 5.562, "c": 5.24}, "sites": [["Zn", "8b", 0.1667, 0.1637, 0], ["V", "4a", 0, 0.3377, 0.4886], ["N", "4a", 0, 0.3535, 0.8455], ["N", "8b", 0.1526, 0.1806, 0.3859]]}}, "notes_on_the_results": {"notes": ["Through its 4 N, Zn shares corners with 7 Zn (Zn–N–Zn 100 to 105°) and 5 V. Through its 4 N, V shares corners with 10 Zn and 2 V (V–N–V 117°).", "No moments survive from a start with parallel spins.", "The band gap is indirect, from a point near k = (0, 0.62, 0) to the zone-boundary point k = (1, 0, 0). The least direct gap lies at the zone-boundary point k = (1, 0, 0). Here k is in the reciprocal axes of the conventional cell."]}, "run_times": {"relaxation_and_ground_state": ["r²SCAN single point, 2 runs (12 atoms): 15 s (72 k-points, spin-polarised) and 48 s (288 k-points) on 4 vCPUs.", "r²SCAN relaxation (12 atoms, 72 k-points, 6 steps): 17 s on 4 vCPUs (Intel Xeon 6975P-C).", "r²SCAN single point with band energies, 3 runs (12 atoms, 72 k-points): from 6 s (bands at 10 k-points) to 26 s (bands at 92 k-points) on 4 vCPUs, summing to 56 s.", "Together these used 9.1 vCPU-minutes."]}}